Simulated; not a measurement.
{"formula": "CeSm2YN4", "space_group": "P2/m", "property": "band gap", "method": {"name": "HSE06, without phonons or spin–orbit coupling", "program": "our DFT code", "known_error": "In our tests HSE06 left no gap in two magnets that are measured to have one of about 1 eV or more."}, "notes": ["The calculation keeps the crystal's symmetry, so it could miss a gap that needs orbitals or charges to order, or atoms to pair.", "The remaining notes are on the crystal's structure and ground state.", "Sm is calculated as trivalent, with its 4f electrons held in the core, so their moment and levels are left out. Its PAW file is pslibrary's, regenerated with an added f projector that was set by agreement with VASP.", "r²SCAN leaves the 4f electron of trivalent Ce at the Fermi level, which can make an insulator a metal. A partly filled 4f shell has several states in r²SCAN, and a calculation can end in one that is up to 0.1 eV per atom above the lowest."], "caution": "Some of these results are doubtful; see the notes after them.", "values": {"band_gap_eV": 0.0, "sizes_of_the_largest_moments_within_atomic_spheres_μB": {"Ce": 0.74}}, "structure": {"cell": {"a": 6.131, "b": 3.547, "c": 6.136, "beta": 109.31}, "sites": [["Ce", "1a", 0, 0, 0], ["Sm", "1f", 0, 0.5, 0.5], ["Sm", "1g", 0.5, 0, 0.5], ["Y", "1e", 0.5, 0.5, 0], ["N", "2m", 0.2517, 0, 0.758], ["N", "2n", 0.2488, 0.5, 0.2434]], "relaxed_in": "r²SCAN", "starting_structure": "a calculated one from the Alexandria database"}, "ground_state": {"method": "r²SCAN", "program": "our DFT code", "energy_above_hull_meV_per_atom": 10, "band_gap_eV": 0.0, "magnetic_order_without_the_4f_moments_of_Sm": "ferromagnetic", "kind_of_order_is_decided_in_this_method": false}, "notes_on_the_results": {"notes": ["Neither spin has a gap at the Fermi level in HSE06.", "HSE06's result is from a start with a U on the d or f orbitals (but none in the result), which ends 19 meV per atom below the usual start, with no atom moved.", "HSE06's run for the gap ends with other moments than the ground state's: the net moment per formula unit goes from 0.47 to 0.86 μB.", "The remaining notes are on the crystal's structure and ground state.", "The magnetic order is undecided, since the lowest states are too close to rank with confidence. DFT often gives a metal weak moments, outside its 4f shells, that the real one lacks, so this one's may not be real. In the real crystal, ordered 4f spins can induce such weak moments, and set their order."]}, "run_times": {"this_property": ["Our DFT code, HSE06 single point with band energies, 2 runs (8 atoms, 128 k-points, bands at 5 k-points, spin-polarised): 5.4 to 7.1 min each on 16 vCPUs (Intel Xeon).", "Our DFT code, PBEsol+U single point (8 atoms, 16 k-points, spin-polarised): 13 s on 4 vCPUs (Intel Xeon).", "Our DFT code, HSE06 single point, with its SCF unconverged (8 atoms, 128 k-points, spin-polarised): 74 s on 16 vCPUs (Intel Xeon).", "Our DFT code, HSE06 single point (8 atoms, 128 k-points, spin-polarised): 3.4 min on 16 vCPUs (Intel Xeon).", "Our DFT code, HSE06 single point with band energies, with its SCF unconverged (8 atoms, 128 k-points, bands at 5 k-points, spin-polarised): 63 s on 16 vCPUs (Intel Xeon).", "Together these used 4.8 vCPU-hours."]}}